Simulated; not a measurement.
{"formula": "MnNb2O6", "space_group": "Pbcn", "property": "the electronic and static permittivities, Born charges and optical vibrations at Γ", "method": {"name": "the dielectric response, starting from the crystal as relaxed in r²SCAN0", "program": "our DFT code", "run_in": "r²SCAN, with HSE06's ε∞", "as_run": ["A magnet's response isn't set up here in r²SCAN0, so the crystal was relaxed again in r²SCAN. Its cell is then 0.6% larger, and its gap on the k-mesh is 2.09 eV."], "in_general": "Perturbation theory gives the electronic permittivity and, except in most magnets, the Born charges. Where it can't take the ground state's functional, another stands in. Harmonic vibrations give the ions' part. Against measurements, r²SCAN's electronic permittivity was typically 5% off (HSE06's 2%), at worst 31% high or 66% low, and the top frequency 3%. Across 120 crystals, r²SCAN's static permittivity was typically 4% off below 20, and 21% above. Our DFT code gives the electrons' response and force constants. A repeat uses VASP. Our own scripts take slopes where runs give only forces or Berry phases, impose symmetry and sum rules, find the modes, and apply Gonze and Lee's formulas.", "caveats": ["Our DFT code calculated the vibrations at Γ and the Born charges in r²SCAN, from the forces and the Berry phases with atoms moved, for the relaxed crystal, in its magnetic order. Perturbation theory here doesn't take that functional with spin, so the electronic permittivity is HSE06's, on the same structure. In our tests HSE06's electronic permittivity was 5% below the measured one in MnO, and 7 to 25% below PBEsol+U's in four oxides."]}, "notes": ["A magnet's response isn't set up here in r²SCAN0, so the crystal was relaxed again in r²SCAN. Its cell is then 0.6% larger, and its gap on the k-mesh is 2.09 eV.", "Our DFT code calculated the vibrations at Γ and the Born charges in r²SCAN, from the forces and the Berry phases with atoms moved, for the relaxed crystal, in its magnetic order. Perturbation theory here doesn't take that functional with spin, so the electronic permittivity is HSE06's, on the same structure. In our tests HSE06's electronic permittivity was 5% below the measured one in MnO, and 7 to 25% below PBEsol+U's in four oxides."], "structure": {"cell": {"a": 14.411, "b": 5.747, "c": 5.052}, "sites": [["Mn", "4c", 0, 0.1786, 0.25], ["Nb", "8d", 0.1623, 0.318, 0.7595], ["O", "8d", 0.0824, 0.1175, 0.903], ["O", "8d", 0.0995, 0.4015, 0.4415], ["O", "8d", 0.2443, 0.3722, 0.0874]], "relaxed_in": "r²SCAN0", "starting_structure": "a measured one from the Crystallography Open Database"}, "values": {"electronic_permittivity": "4.95 (in HSE06, on the structure from r²SCAN)", "static_permittivity": 23.5, "refractive_index": "2.224 (in HSE06, on the structure from r²SCAN)", "birefringence": "0.104 (in HSE06, on the structure from r²SCAN)", "lowest_optical_vibration_at_Γ_in_cm⁻¹": "69 (in r²SCAN)", "highest_vibration_at_Γ_without_the_longitudinal_shift_in_cm⁻¹": "839 (in r²SCAN)", "highest_vibration_at_Γ_with_the_longitudinal_shift_in_cm⁻¹": 862}, "notes_on_the_results": {"notes": ["Electronic permittivity ε∞, with the ions held: 4.93 along a, 4.72 along b and 5.19 along c, with a mean of 4.95. Well below the gap and above the vibrations, the mean gives a refractive index of 2.224, and the birefringence is 0.104.", "Born charges in e, as means over directions: Mn +2.80 (principal values +2.57, +2.58 and +3.25), Nb +6.21 (principal values +5.17, +6.24 and +7.21), O1 −2.21 (principal values −3.96, −1.53 and −1.15), O2 −2.55 (principal values −4.23, −2.28 and −1.14), O3 −2.85 (principal values −5.06, −2.48 and −1.00).", "Static permittivity, with the ions free and the cell held: 18.3 along a, 20.4 along b and 31.8 along c, with a mean of 23.5. Of the 18.6 that the ions add to the mean, 2.97 comes from the vibration at 237 cm⁻¹ (kinetic energy 53% O, 24% Mn and 23% Nb), 2.67 from that at 223 cm⁻¹ (70% O and 27% Nb) and 1.98 from that at 249 cm⁻¹ (50% Nb and 48% O). The lowest vibration that adds 0.1 or more is at 127 cm⁻¹ (71% Nb and 24% Mn), and adds 0.28. The polar vibrations' mean frequency, weighted by what each adds and taken over inverse squares, is 237 cm⁻¹.", "Optical vibrations at Γ, without the longitudinal shift, run from 69 to 839 cm⁻¹, and number 105. The lowest one's kinetic energy is 72% Nb and 28% O, and the highest one's 84% O and 16% Nb. With the field that a long polar wave brings, the highest frequency in any direction is 862 cm⁻¹.", "For comparison, the crystal was relaxed again and calculated wholly in PBEsol, with a U of 3.9 eV on Mn. Its volume there is 0.5% larger. That gives a mean electronic permittivity of 5.62 and a static one of 24.0, with the lowest vibration at 66 cm⁻¹."]}, "run_times": {"this_calculation": ["Our DFT code, r²SCAN single point (36 atoms, 24 k-points, spin-polarised): 64 s on 4 vCPUs (Intel Xeon).", "Our DFT code, r²SCAN single point (36 atoms, 100 k-points, spin-polarised): 34 s on 16 vCPUs (AMD EPYC).", "Our DFT code, r²SCAN relaxation (36 atoms, 24 k-points, spin-polarised, 6 steps): 30 s on 16 vCPUs (AMD EPYC).", "Our DFT code, r²SCAN single point with band energies, 2 runs (36 atoms, 100 k-points, spin-polarised): 39 s (bands at 20 k-points) and 1.7 min (bands at 48 k-points) on 16 vCPUs (AMD EPYC).", "Our DFT code, r²SCAN finite-difference Γ-point phonons with their ground state (36 atoms, 40 k-points, spin-polarised): 21 min on 16 vCPUs (AMD EPYC).", "Our DFT code, r²SCAN single point with Berry-phase polarisation, 28 runs (36 atoms, 60 k-points, spin-polarised): 2.8 to 9.2 min each on 16 vCPUs, summing to 2.2 h.", "Our DFT code, HSE06 single point (36 atoms, 12 k-points, spin-polarised): 2.0 min on 16 vCPUs (AMD EPYC).", "Our DFT code, HSE06 DFPT permittivity and Born charges with their ground state (36 atoms, 12 k-points, spin-polarised): 15 min on 32 vCPUs (AMD EPYC).", "Our DFT code, PBEsol+U single point (36 atoms, 24 k-points, spin-polarised): 65 s on 4 vCPUs (Intel Xeon).", "Our DFT code, PBEsol+U single point (36 atoms, 100 k-points, spin-polarised): 47 s on 16 vCPUs (Intel Xeon).", "Our DFT code, PBEsol+U relaxation (36 atoms, 24 k-points, spin-polarised, 7 steps): 21 s on 16 vCPUs (AMD EPYC).", "Our DFT code, PBEsol+U single point with band energies, 3 runs (36 atoms, 100 k-points, spin-polarised): from 26 s (bands at 16 k-points) to 1.9 min (bands at 48 k-points) on 16 vCPUs, summing to 2.8 min.", "Our DFT code, PBEsol+U DFPT Γ-point phonons, permittivity and Born charges with their ground state (36 atoms, 40 k-points, 160-point k-mesh for the field's response in a reduced basis, spin-polarised): 51 min on 16 vCPUs (AMD EPYC).", "Together these used 65 vCPU-hours."]}}